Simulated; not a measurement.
{"formula": "Y2MgAu4Si3", "space_group": "P-4m2", "property": "electric field gradients and quadrupole couplings", "method": {"name": "r²SCAN", "program": "dft", "known_error": "These runs use's own PAW data, which differ from the ground state's."}, "notes": ["The gradients are for atoms at rest. Vzz is the tensor's principal value of largest size. A coupling is the size of eQVzz/h, for the isotope's tabulated quadrupole moment Q (Stone, IAEA, INDC(NDS)-0833, 2021). A site's number counts its element's sites in the structure's order.", "Spin–orbit coupling is left out, which can move the gradients at and beside Au. In our tests it moved some heavy elements' by next to nothing, and Bi's in Bi₂Se₃ by over half."], "caution": "Some of these results are doubtful; see the notes after them.", "structure": {"cell": {"a": 4.167, "c": 10.943}, "sites": [["Y", "2g", 0, 0.5, 0.2691], ["Mg", "1a", 0, 0, 0], ["Au", "1c", 0.5, 0.5, 0.5], ["Au", "1d", 0, 0, 0.5], ["Au", "2g", 0, 0.5, 0.8555], ["Si", "1b", 0.5, 0.5, 0], ["Si", "2g", 0, 0.5, 0.6373]], "relaxed_in": "r²SCAN", "starting_structure": "a calculated one from the Alexandria database"}, "values": {"sites": {"Y": {"Vzz_1e21_V_per_m2": 4.02, "asymmetry": 0.91}, "Mg": {"Vzz_1e21_V_per_m2": -0.71, "asymmetry": 0.0, "isotope": "25Mg", "quadrupole_coupling_size_MHz": 3.41, "highest_NQR_line_MHz": 1.02}, "Au1": {"Vzz_1e21_V_per_m2": -13.7, "asymmetry": 0.0, "Vzz_axis": "along c", "isotope": "197Au", "quadrupole_coupling_size_MHz": 181, "highest_NQR_line_MHz": 90.7}, "Au2": {"Vzz_1e21_V_per_m2": -11.6, "asymmetry": 0.0, "Vzz_axis": "along c", "isotope": "197Au", "quadrupole_coupling_size_MHz": 153, "highest_NQR_line_MHz": 76.6}, "Au3": {"Vzz_1e21_V_per_m2": 13.8, "asymmetry": 0.76, "Vzz_axis": "at right angles to c", "isotope": "197Au", "quadrupole_coupling_size_MHz": 182, "highest_NQR_line_MHz": 99.6}, "Si1": {"Vzz_1e21_V_per_m2": 0.39, "asymmetry": 0.0}, "Si2": {"Vzz_1e21_V_per_m2": -0.56, "asymmetry": 0.38}}}, "ground_state": {"method": "r²SCAN", "program": "dft", "energy_above_hull_meV_per_atom": 52, "magnetic_order": "none"}, "notes_on_the_results": {"notes": ["By Löwdin's projections in the DFT code, Au1's d orbitals hold 9.58 electrons, and dxy + dx²−y² − (dxz + dyz)/2 − dz² is +0.05, with z along the axis of Vzz; Au2's d orbitals hold 9.58 electrons, and dxy + dx²−y² − (dxz + dyz)/2 − dz² is +0.04, with z along the axis of Vzz; Au3's d orbitals hold 9.59 electrons, and dxy + dx²−y² − (dxz + dyz)/2 − dz² is −0.06, with z along the axis of Vzz. These counts move charge from anions to cations, so they compare only between sites with like neighbours, and to about 0.03 electron. A positive imbalance makes Vzz more positive, but uneven p orbitals, which aren't counted, often outweigh it.", "The gradient at Au1, Au2 and Au3 is less sure than the known error says. Those of linear gold(I) were 11 to 38% too small, and those of square-planar gold(III) up to 1.9 mm/s off, most of all where the measured one is near zero.", "At Y, Mg, Si1 and Si2, a coarser mesh of k-points may change the gradient by up to a quarter, or by 0.04 × 10²¹ V/m² where it is small.", "Where the asymmetry is near 1, Vzz's sign and axis say little."]}, "run_times": {"this_property": ["r²SCAN single point with electric field gradients (10 atoms, 2,000 k-points): 2.7 min on 4 vCPUs (Intel Xeon).", "r²SCAN single point with electric field gradients on a coarser k-mesh as a check (10 atoms, 968 k-points): 36 s on 4 vCPUs (Intel Xeon).", "r²SCAN single point (10 atoms, 432 k-points): 30 s on 4 vCPUs (AMD EPYC).", "Together these used 15 vCPU-minutes."]}}